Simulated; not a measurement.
{"formula": "Sr5Ge2Te2", "space_group": "Cmce", "property": "relaxed structure and formation energy", "method": {"name": "r²SCAN+rVV10", "program": "dft"}, "notes": ["A learned potential took the relaxation's first steps, and DFT finished it. No distortion of lower symmetry was looked for, except any that an order of spins or orbitals brings, so the crystal may be unstable against one.", "The values with spin–orbit coupling rest on a further run, with no atom moved. All the others leave it out.", "The hull is built from a list of measured and predicted phases of these elements, in the same method. Most of those were relaxed by a learned potential and then loosely by DFT, which in a few left the potential's cell as it was.", "A label such as Sr1 counts that element's sites, in the structure's order.", "The formation energy is relative to fcc Sr (ferromagnetic in r²SCAN+rVV10, unlike the real metal; the moments lower that metal by about 8 meV per Sr atom), diamond Ge and trigonal Te.", "Our list of phases has no other structure of this formula, so none was compared.", "Without spin–orbit coupling, a narrow gap in r²SCAN+rVV10 of a compound of Sb, Te, Hg or Tl can be too wide as well as too narrow."], "structure": {"cell": {"a": 16.608, "b": 8.407, "c": 8.417}, "sites": [["Sr", "4a", 0, 0, 0], ["Sr", "16g", 0.1302, 0.17, 0.3315], ["Ge", "8f", 0, 0.1153, 0.6149], ["Te", "8d", 0.2053, 0, 0]], "relaxed_in": "r²SCAN+rVV10", "before_relaxation": {"source": "a guess, made by putting other elements into another crystal's structure, and relaxing or resizing it with learned potentials", "space_group": "Cmce", "cell": {"a": 16.622, "b": 8.474, "c": 8.487}, "sites": [["Sr", "4a", 0, 0, 0], ["Sr", "16g", 0.1297, 0.168, 0.3334], ["Ge", "8f", 0, 0.1177, 0.6177], ["Te", "8d", 0.2044, 0, 0]]}}, "values": {"formation_energy_eV_per_atom": -1.316, "energy_above_hull_meV_per_atom": 0, "cohesive_energy_eV_per_atom": 3.85, "band_gap_eV": 1.06, "gap_is_direct": false, "least_direct_gap_eV": 1.09, "density_g_per_cm3": 4.74, "volume_Å3_per_atom": 32.64, "magnetic_order": "none", "formation_energy_with_spin_orbit_eV_per_atom": -1.312, "band_gap_with_spin_orbit_eV": 1.06, "least_direct_gap_with_spin_orbit_eV": 1.09, "dimensions_of_bonding": 3, "is_polar": false, "nearest_neighbours_Å": {"Ge–Ge": 2.74, "Sr–Ge": 3.25, "Sr–Te": 3.36}, "neighbours": {"Sr1": "4 Ge at 3.38 Å, 2 Te at 3.41 Å and 8 Sr (4 at 3.79 and 4 at 3.81 Å)", "Sr2": "3 Ge (1 at 3.25, 1 at 3.26 and 1 at 3.36 Å), 3 Te (1 at 3.36, 1 at 3.37 and 1 at 3.39 Å) and 2 Sr at 3.79 and 3.81 Å", "Ge": "1 Ge at 2.74 Å and 8 Sr at 3.25 to 3.38 Å", "Te": "7 Sr at 3.36 to 3.41 Å"}, "lowest_mixture_of_other_formulas": [{"formula": "SrTe", "space_group": "Fm-3m", "share_of_atoms": 0.444, "formation_energy_eV_per_atom": -2.04, "structure_is_from": "the Materials Project"}, {"formula": "Sr2Ge", "space_group": "Pnma", "share_of_atoms": 0.333, "formation_energy_eV_per_atom": -0.665, "structure_is_from": "the Materials Project"}, {"formula": "SrGe", "space_group": "Cmcm", "share_of_atoms": 0.222, "formation_energy_eV_per_atom": -0.741, "structure_is_from": "the Materials Project"}], "energy_above_that_mixture_meV_per_atom": -23}, "notes_on_the_results": {"notes": ["Through its 2 Te, Sr1 shares corners with 12 Sr (Sr–Te–Sr 68 to 144°). Through its 3 Te, Sr2 shares edges with 2 Sr, and corners with 14 Sr (Sr–Te–Sr 68 to 145°). That count leaves out Ge.", "The relaxed crystal is itself among the listed phases, one built by analogy with a form of Y₅Ge₂Te₂.", "No moments survive from a start with parallel spins.", "The band gap is indirect, from the zone-boundary point k = (0.5, 0.5, 0.5) to a point near k = (0, 0.56, 0.4). At their nearest, the two edges' k-points lie 0.21 Å⁻¹ apart. The least direct gap lies at a point near k = (0, 0.56, 0.43). Here k is in the reciprocal axes of the conventional cell."], "on_the_method": {"known_error": "On compounds with a large volume per atom in our tests, it missed measured formation enthalpies by 0.06 eV per atom and volumes by 1.7% on average. Its competing phases and elements may have used any of our builds. Put on one zero, their energies agreed within 0.13 meV per atom in nine of ten, but about one magnetic run in fifty ended in another state."}}, "run_times": {"relaxation_and_ground_state": ["The learned potential PET-MAD, first guess at the structure, which DFT may not use (18 atoms): 10 s on 4 vCPUs (Intel Xeon).", "r²SCAN+rVV10 single point, 2 runs (18 atoms): 11 s (3×3×3 k-mesh, spin-polarised) and 18 s (90 k-points) on 16 vCPUs (AMD EPYC).", "r²SCAN+rVV10 single point (18 atoms, 3×3×3 k-mesh): 12 s on 4 vCPUs (AMD EPYC).", "r²SCAN+rVV10 relaxation (18 atoms, 3×3×3 k-mesh, 5 steps): 10 s on 16 vCPUs (AMD EPYC).", "r²SCAN+rVV10 single point with band energies, 4 runs (18 atoms, 3×3×3 k-mesh): from 9 s (bands at 11 k-points) to 20 s (bands at 47 k-points) on 16 vCPUs (AMD EPYC), summing to 63 s.", "r²SCAN+rVV10+SOC single point with band energies (18 atoms, 3×3×3 k-mesh, bands at 13 k-points): 24 s on 16 vCPUs (AMD EPYC).", "Together these used 35 vCPU-minutes."]}}